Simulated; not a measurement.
{"formula": "CdSe", "space_group": "P6_3mc", "property": "point defect", "of": {"defect": "Hf on Cd's site"}, "method": {"name": "DD-RSH-CAM supercell at one k-point, with the atoms relaxed from where r²SCAN+rVV10 left them after a search in PBEsol, and corrected for its size, with r²SCAN+rVV10's changes of energy in a larger supercell of 96 atoms", "program": "VASP 6.6.1, with our DFT code for the band gap and the permittivities, and pydefect 0.10.1 for the correction", "known_error": "Only four levels of V to Ni in semiconductors were checked, which were 0.5 eV from measured ones on average and up to 1.2; those tests had no larger supercell, no relaxation in the hybrid and no 4d or 5d guest. This method failed a later check on impurities of many sorts, though it would have passed without the cases in Ge. It missed 6 of 24 measured levels, and we allowed at most a fifth. With each missed one put at a band edge, it was off by 19% of the gap on average, and a guess of mid-gap by 28%. That leaves out 82 more, which it hadn't settled or hadn't been run for. Of the 17 in hosts other than Ge it missed 3, and was off by 14%, against that guess's 25%."}, "notes": ["Charges from +2 to 0 were calculated, in a supercell of 48 atoms whose images lie 11.1 Å apart. There, at one mean-value k-point, away from Γ, VASP relaxed eleven defect structures with PBEsol, and then, with r²SCAN+rVV10, the best at each charge that the defect held. A relaxation stops, often at its first step in the second functional, once it is predicted to gain under 4 meV more in the first or 8 meV in the second, and that gain is counted. One that runs out of steps may have up to 50 meV left. The size correction (after Kumagai and Oba) uses a static permittivity of 9.4 to 9.9 by axis.", "Each charge's spin was chosen at a k-point that splits degenerate levels, and in PBEsol unless another came close there, so a higher one may be the true one. Only the nearest neighbours are listed, so longer bonds may be left out.", "A shallow level's depth isn't the hybrid's own, since the model takes its mass and permittivity from the study in r²SCAN.", "Spin–orbit coupling is left out, though it is strong in the 5d shell of Hf, so any level or spin that involves that shell is less sure."], "caution": "Some of these results are doubtful; see the notes after them.", "structure": {"cell": {"a": 4.317, "c": 7.042}, "sites": [["Cd", "2b", "1/3", "2/3", 0], ["Se", "2b", "1/3", "2/3", 0.3757]], "relaxed_in": "r²SCAN+rVV10", "starting_structure": "a measured one from the Crystallography Open Database"}, "values": {"host_band_gap_eV": 2.1, "stable_charges": [2, 1, 0], "further_charges_may_be_stable": true, "transition_levels": [{"charges": "+2/+1", "above_valence_band_eV": 2.04, "below_conduction_band_eV": 0.07, "kind": "shallow donor"}, {"charges": "+1/0", "above_valence_band_eV": 2.09, "below_conduction_band_eV": 0.02, "kind": "shallow donor"}]}, "ground_state": {"method": "r²SCAN+rVV10", "program": "our DFT code", "energy_above_hull_meV_per_atom": 0, "magnetic_order": "none"}, "notes_on_the_results": {"notes": ["VASP then relaxed the perfect cell and two of the defect's structures in DD-RSH-CAM, on the same lattice but without dispersion forces. The perfect cell's atoms hardly moved. The valence-band top is the perfect cell's highest level, moved by r²SCAN's step from its k-point to the true top, and the gap of 2.1 eV is DD-RSH-CAM's by our DFT code. DD-RSH-CAM's share of exact exchange falls from 100% at short range to 16% at long range, which is the inverse of the crystal's electronic permittivity, and is half way between at 0.4 Å.", "With r²SCAN+rVV10, VASP also relaxed the states that are stable or nearly so in a larger supercell, of 96 atoms whose images lie 14.1 Å apart, and corrected them likewise. That changed their energies by +0.01 eV at +2. DD-RSH-CAM wasn't run in that cell, and its energies at those charges are given the same changes.", "As the Fermi level rises through the gap, the defect's charge goes from +2 to +1, then 0. (+2/+1) is shallow: no deeper state of its electron was found, and a hydrogen-like model with a calculated band mass of 0.11 free-electron masses binds it by roughly 0.067 eV. (+1/0) is shallow: no deeper state of its electron was found, and a hydrogen-like model with a calculated band mass of 0.11 free-electron masses binds it by roughly 0.017 eV. No negative state was found to be stable in the gap.", "Counting from the valence-band top, the study from r²SCAN+rVV10's energies, in HSE06's gap of 1.6 eV, has (+2/+1) shallow, about 0.067 eV from the conduction-band bottom by a hydrogen-like model; (+1/0) shallow, about 0.017 eV from the conduction-band bottom by a hydrogen-like model.", "At a charge of +2, it has 4 Se at 2.51 Å, where Cd had 4 Se at 2.64 Å.", "The defect's own relaxation in DD-RSH-CAM gained 0.02 eV at +2 and 0.11 eV at +1.", "Where Hf has a partly filled d or f shell, its levels are less sure, since its starting structures and spins come from semilocal functionals, and a hybrid too can misplace such a shell. No run was made at a negative charge, since the search stops where PBEsol shows no level of the defect's own for more electrons, so such a state isn't ruled out.", "The functionals r²SCAN+rVV10, HSE06 and DD-RSH-CAM agree that this defect can turn positive (a donor level), and that it is stable at a charge of +2, +1 and 0. A level counts here however deep it is, and needn't dope the crystal. Further charges may be stable in each. Of the levels that can be compared, (+2/+1) differs most: r²SCAN+rVV10, HSE06 and DD-RSH-CAM make it shallow by the same hydrogen-like model, and differ by 1% of the gap. These results aren't independent: each hybrid starts from r²SCAN+rVV10's structures and spins and tries no other charge, and r²SCAN+rVV10 takes HSE06's band edges.", "Across a series of dopants on Cd's site in this crystal, r²SCAN+rVV10, HSE06 and DD-RSH-CAM agree on the trend of the levels that all three give as values. Among 6 dopants, 11 pairs of those levels have the same charges and lie at least 5% of the gap apart in some functional, and all three put 11 of these pairs in the same order. That leaves out any level that one of them doesn't settle, on which they may agree less. On whether a dopant can turn positive, negative, both or neither anywhere in the gap, they agree for 6 of the 6 whose stable charges all three give.", "The remaining notes are on the crystal's structure and ground state.", "At its size, the gap in r²SCAN+rVV10 is typically 20 to 40% too narrow, by our tests, and can be under half the real one."]}, "run_times": {"this_property": ["Our DFT code, r²SCAN DFPT permittivity and Born charges with their ground state (4 atoms, 245 k-points, 700-point k-mesh for the density and further k-points of its own for the field's response): 73 s on 4 vCPUs (AMD EPYC).", "Our DFT code, RPA@r²SCAN dielectric matrix at one q-point with its ground state (4 atoms, 2×2×2 k-mesh, 1,020 empty bands, 150 eV screening cutoff): 9 s on 16 vCPUs (AMD EPYC).", "Our DFT code, DD-RSH-CAM single point (4 atoms, 196 k-points): 21 s on 16 vCPUs (AMD EPYC).", "Our DFT code, r²SCAN single point, 2 runs (4 atoms): 6 s (108 k-points) and 7 s (486 k-points) on 4 vCPUs (AMD EPYC).", "Our DFT code, r²SCAN single point with band energies, 3 runs (4 atoms): from 5 s (108 k-points, bands at 3 k-points) to 8 s (108 k-points, bands at 64 k-points) on 4 vCPUs (AMD EPYC), summing to 20 s.", "Our DFT code, HSE06 single point (4 atoms, 196 k-points): 13 s on 16 vCPUs (AMD EPYC).", "Our DFT code, r²SCAN DFPT Γ-point phonons, permittivity and Born charges with their ground state (4 atoms, 245 k-points, 700-point k-mesh for the density and further k-points of its own for the field's response): 83 s on 4 vCPUs (AMD EPYC).", "pydefect, finite-size charge corrections, 10 runs: 1 to 3 s each on 4 vCPUs, summing to 22 s.", "Its runs, timed or not, include those on the perfect crystal, and the semilocal search for the defect's structures."]}}